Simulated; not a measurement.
{"formula": "CaCu(SeO3)2", "space_group": "C2/c", "property": "band gap and magnetic moments under pressure", "method": {"name": "r²SCAN, from cells of slightly less and more volume with the shape and atoms relaxed, at 0 K", "program": "dft", "known_error": "In our tests of r²SCAN on nine mostly stiff crystals without moments, the gap's dE/d ln V was on average 1.0 eV from the measured one and its dE/dP 7 meV per GPa, though a soft crystal's error per GPa can be many times that, and those tests say nothing of a magnet's slopes."}, "notes": ["The remaining notes are on the crystal's structure and ground state.", "r²SCAN binds monovalent Cu in oxides too weakly against divalent Cu and the metal, by about 0.1 eV for each Cu atom in our test against measurement. So it makes Cu₂O unstable against CuO and Cu, though the real one is stable.", "r²SCAN can choose the wrong magnetic order, or give one to a crystal that really has none."], "caution": "Some of these results are doubtful; see the notes after them.", "values": {"gap_slope_with_pressure_meV_per_GPa": 2.5, "gap_slope_with_log_volume_eV": -0.13, "least_direct_gap_slope_with_log_volume_eV": -0.14, "log_moment_slope_with_log_volume": -0.03, "hydrostatic_bulk_modulus_GPa": 53.2}, "structure": {"cell": {"a": 7.808, "b": 5.124, "c": 14.175, "beta": 89.73}, "sites": [["Ca", "4e", 0, 0.0669, 0.25], ["Cu", "4a", 0, 0, 0], ["Se", "8f", 0.148, 0.4989, 0.0974], ["O", "8f", 0.0483, 0.2039, 0.6114], ["O", "8f", 0.0272, 0.2926, 0.4135], ["O", "8f", 0.2041, 0.428, 0.2076]], "relaxed_in": "r²SCAN", "starting_structure": "a calculated one from the Open Quantum Materials Database"}, "ground_state": {"method": "r²SCAN", "program": "dft", "energy_above_hull_meV_per_atom": 4, "band_gap_eV": 1.8, "magnetic_order": "antiferromagnetic"}, "notes_on_the_results": {"notes": ["With 2% less and more volume (steps of 0.02 in ln V), and the shape and atoms relaxed, in the same magnetic order, the pressure changes by +1.13 and −1.00 GPa, which is a bulk modulus of 53.2 GPa. Each 1% of volume changes a by 0.57%, b by 0.21% and c by 0.22%, and the angles too.", "The r²SCAN gap changes by +2 meV when squeezed and by −3 meV when stretched, so dE/d ln V is −0.13 eV and dE/dP is 2.5 meV per GPa.", "The least direct gap changes by +2 meV when squeezed and by −3 meV when stretched, so its dE/d ln V is −0.14 eV and its dE/dP is 2.6 meV per GPa.", "The integral of the spin density's size, which is 0.11 μB per atom, changes by +0.07% when squeezed and by −0.07% when stretched, so d ln m/d ln V is −0.03.", "A slope of under 1 eV in the volume is within the method's error, so even its sign is unsure.", "The remaining notes are on the crystal's structure and ground state.", "Without a U, the gap in r²SCAN of a compound with moments on an open d shell can be several times too narrow."]}, "run_times": {"this_property": ["r²SCAN relaxation in a fixed cell, 9 runs (40 atoms, 80 k-points, spin-polarised): from 95 s (2 steps) to 4.7 min (7 steps) on 16 vCPUs (AMD EPYC), summing to 29 min.", "r²SCAN single point with band energies, 3 runs (40 atoms, 80 k-points, spin-polarised): from 62 s (bands at 58 k-points) to 85 s (bands at 37 k-points) on 16 vCPUs (AMD EPYC), summing to 3.6 min.", "Together these used 8.7 vCPU-hours."]}}